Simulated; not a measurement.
{"formula": "C3H16N6O2S3", "space_group": "C2/c", "property": "refractive index and optical absorption", "method": {"name": "r²SCAN+rVV10 by independent particles, moved to HSE06's gap, without excitons, local fields, phonons or spin–orbit coupling", "program": "dft", "known_error": "In our tests on three crystals of molecules or rare-gas atoms the refractive index was 6 to 9% too high, partly because their relaxed cells are denser than the measured ones."}, "notes": ["The onsets rest on HSE06's gap, which is too narrow in such crystals, and leave out excitons, which lower a real edge and so take back much of that error, or reverse it. In our two tests, that gap lay 0.3 and 0.4 eV above the measured edge of absorption.", "Coordinates of k are in the reciprocal axes of the conventional cell.", "The remaining notes are on the crystal's structure and ground state.", "In a crystal of molecules, the gap in r²SCAN+rVV10 was typically 35 to 45% narrower than by G₀W₀ in our tests."], "structure": {"cell": {"a": 7.912, "b": 8.72, "c": 16.414, "beta": 88.11}, "sites": [["C", "4e", 0, 0.1841, 0.25], ["C", "8f", 0.1251, 0.1386, 0.5637], ["H", "8f", 0.0079, 0.2257, 0.0305], ["H", "8f", 0.1122, 0.3987, 0.1181], ["H", "8f", 0.127, 0.0109, 0.7794], ["H", "8f", 0.1441, 0.086, 0.4434], ["H", "8f", 0.1952, 0.4762, 0.9624], ["H", "8f", 0.2115, 0.464, 0.3606], ["H", "8f", 0.2364, 0.1612, 0.2953], ["H", "8f", 0.2725, 0.3137, 0.0873], ["O", "8f", 0.1725, 0.3677, 0.0678], ["N", "8f", 0.084, 0.1515, 0.4862], ["N", "8f", 0.1308, 0.1055, 0.2771], ["N", "8f", 0.2442, 0.0377, 0.5823], ["S", "4e", 0, 0.3816, 0.25], ["S", "8f", 0.0244, 0.2461, 0.6382]], "relaxed_in": "r²SCAN+rVV10", "starting_structure": "a calculated one from the Materials Project"}, "values": {"refractive_index_at_long_wavelengths": 1.77, "electronic_permittivity": 3.14, "refractive_index_at_589_nm": 1.81, "refractive_index_at_589_nm_by_polarisation": {"at 33° from a": 1.78, "along b": 1.81, "at 31° from c": 1.84}, "birefringence_at_long_wavelengths": 0.058, "birefringence_at_589_nm": 0.06, "abbe_number": 28, "onset_of_direct_absorption_at_1_per_μm_eV": 4.91, "onset_above_band_gap_eV": 0.06, "onset_of_direct_absorption_at_10_per_μm_eV": 4.95, "direct_absorption_at_589_nm_per_μm": 0, "efficiency_of_an_ideal_solar_cell_0.5_μm_thick_by_direct_absorption_percent": 0.0}, "ground_state": {"method": "r²SCAN+rVV10", "program": "dft", "energy_above_hull_meV_per_atom": 30, "magnetic_order": "none"}, "notes_on_the_results": {"notes": ["Every transition is moved up by 0.87 eV, which makes the least direct gap 4.91 eV, as in HSE06. The band gap in HSE06 is 4.85 eV, and without phonons nothing is absorbed between the two.", "The transition across r²SCAN+rVV10's least direct gap, at a point near k = (0.27, 0.26, 0.36), is weak: its Kane energy 2|p|²/m is 0.45 eV, as a mean over polarisations. That is summed over the 2 transitions within about 0.03 eV of the lowest. The first transition at that point whose mean Kane energy is 1 eV or more lies 0.85 eV higher. But absorption is strong just above that gap, so the transition across the least direct gap doesn't describe the edge.", "Some polarisation reaches 1 per μm at 4.91 eV, and at 5.03 eV all of them do, a spread of 0.12 eV. The first polarisation lies at 7° from c and the last along a, 80° apart.", "Up to 12 eV, the mean ε₂, smoothed by 0.1 eV, has peaks of 3.3 at 5.7 eV, 3.0 at 6.7 eV, 2.8 at 7.1 eV and 3.9 at 10.4 eV."]}, "run_times": {"this_property": ["HSE06 single point with band energies (60 atoms, 15 k-points, bands at 8 k-points): 32 s on 16 vCPUs (AMD EPYC).", "r²SCAN+rVV10 single point with independent-particle optics (60 atoms, 32 k-points, 16-point k-mesh for the optics, 229 bands, k·p interpolation between the k-points): 36 s on 16 vCPUs (AMD EPYC).", "r²SCAN+rVV10 single point with independent-particle optics (60 atoms, 32 k-points, 1 k-point for the optics, 89 empty bands): 28 s on 16 vCPUs (AMD EPYC).", "Together these used 26 vCPU-minutes."]}}